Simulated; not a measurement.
{"material": "ScRh₃ on 3C-SiC(110)", "family": "contacts to silicon carbide", "design": {"semiconductor": "3C-SiC", "face": "(110)", "contact": "ScRh3"}, "name": "ScRh₃ on 3C-SiC(110)", "semiconductor": "3C-SiC", "semiconductor_face": "(110)", "contact": "ScRh3", "contact_structure": "relaxed from COD 2310176", "contact_space_group": "Pm-3m", "spin": "none, so any magnetic order is left out", "terminating_element": null, "segregated_element": null, "method": "Periodic cells of alternating semiconductor and contact, each with two interfaces and its own orientation of the contact, which takes the strain. The learned potential PET-MAD chose each cell's endings and arrangement. Our DFT code then relaxed all but the semiconductor's middle in r²SCAN (PAW, 480 eV). A barrier joins r²SCAN's Fermi level to the bulk's HSE06 band edges through the electrostatic potential in that middle, with spin–orbit coupling in the valence edge. It and the interface energy are means of the cell's two interfaces. The interface energy is against the bulk semiconductor and the strained contact, whose strain energy is the learned potential's, at the chemical potentials given, which are in the middle of any range that is left free, and against the pure element for any added atoms. That with no reservoir has each cell at the potentials that favour it least, of those that the two crystals allow. A relaxation has settled once its forces are under 0.12 eV/Å and the next step promises under 0.03 eV, or once they are under 0.35 eV/Å and two steps have gained under 0.03 eV.", "check_against_measurements": {"summary": "This method failed its comparison with measurements on such contacts. Against 8 published barriers of cleanly laid or reacted contacts on bare 6H-SiC, it was 0.39 eV off (root mean square), and 0.18 eV too high on average. Seven more, on oxygen-covered 3C-SiC, were 0.71 eV too low. Over all 15, the difference between two contacts was 0.51 eV off, which is worse than the 0.41 eV of predicting none, and had the right sign in only 12 of 23 pairs that differ by 0.2 eV or more. Most compounds, and interface energies, are unchecked. The calculated gaps are 0.11 to 0.14 eV under the measured ones in Hara's thesis (Kyoto University). So these values are this method's, and aren't known to be a real contact's.", "properties": {}}, "notes": ["every interface is clean and at 0 K; the search lets the outer 3 to 4 Å of each crystal mix, which for a reactive metal can take up most or all of the contact, as that may be only 11 Å thick", "the search is short and can miss the lowest arrangement, and the barriers have no image lowering or band bending", "the k-mesh is shifted to leave out the zone's centre, so states at a band's very edge aren't sampled; a negative barrier means that the Fermi level lies in the band, and its size is rough", "VASP supplied the band edges' small steps from the k-mesh to the true extrema, and the spin–orbit shift"], "caution": "Some of these results are doubtful; see the notes after them.", "electron_barrier_eV": 0.61, "hole_barrier_eV": 1.61, "hse06_band_gap_eV": 2.22, "interface_energy_J_per_m2": 1.17, "interface_energy_with_no_reservoir_J_per_m2": 1.89, "values_are": "means over the cells", "cells_without_a_result": 0, "barrier_standard_error_eV": 0.27, "barrier_standard_error_is": "from the 0.27 eV by which such a contact's cells usually scatter", "chemical_potentials_against_the_elements_eV": {"Si": -0.36, "C": -0.36, "Sc": -1.31, "Rh": -0.44}, "cells": [{"contact_face": "(110)", "contact_strains_percent": [-3.2, -3.2], "area_angstrom2": 40.2, "formula": "C38Rh25Sc10Si42", "electron_barrier_eV": 0.61, "hole_barrier_eV": 1.61, "interface_energy_J_per_m2": 1.17, "k_mesh": [6, 4, 1], "largest_force_eV_per_angstrom": 0.093, "relaxation_settled": true, "thickest_mixed_layer_angstrom": 1.7, "contact_atoms": 35, "contact_atoms_over_3.6_angstrom_from_the_semiconductors": 19, "structure_from_the_learned_potential": {"lattice_angstrom": [[3.079, 4.354, 0.0], [-6.157, 4.354, 0.0], [-2.616, -0.811, 34.411]], "species": ["Sc", "Rh", "Rh", "Sc", "Rh", "Rh", "Rh", "Rh", "Si", "Sc", "Sc", "Rh", "Rh", "C", "Si", "Si", "Si", "Si", "C", "Si", "Si", "C", "C", "C", "C", "Si", "C", "Si", "Si", "Si", "C", "Si", "C", "Si", "C", "Si", "C", "Si", "C", "Si", "C", "Si", "C", "Si", "C", "Si", "C", "Si", "C", "Si", "C", "Si", "C", "Si", "C", "Si", "C", "Si", "C", "Si", "C", "Si", "C", "Si", "C", "Si", "C", "Si", "C", "Si", "C", "Si", "C", "Si", "C", "Si", "C", "C", "Si", "Si", "C", "Si", "C", "Si", "C", "Si", "C", "Si", "C", "Si", "C", "Si", "Sc", "Rh", "Sc", "Rh", "Rh", "Rh", "Rh", "Rh", "Rh", "Sc", "Sc", "Rh", "Rh", "Rh", "Rh", "Sc", "Sc", "Rh", "Rh", "Rh", "Rh", "Rh", "Rh"], "cartesian_positions_angstrom": [[-3.298, 4.464, -15.287], [-1.773, 6.657, -15.121], [1.412, 4.394, -14.94], [-0.146, 2.233, -14.841], [-2.627, 2.292, -13.692], [-1.057, 4.535, -13.665], [-3.87, 6.516, -13.497], [-5.423, 4.334, -13.444], [-3.16, 4.356, -12.583], [1.305, 4.468, -12.273], [-1.718, 6.6, -11.86], [-1.425, 3.074, -11.402], [-4.516, 5.556, -10.915], [1.398, 5.471, -10.068], [-2.832, 4.299, -10.006], [-0.093, 0.04, -10.003], [-0.213, 4.405, -9.878], [1.532, 2.159, -8.602], [-3.074, 7.607, -8.498], [-1.547, 2.147, -8.483], [-1.517, 6.51, -8.454], [-3.058, 3.27, -8.441], [-0.021, 3.252, -8.419], [-4.623, 5.448, -6.986], [1.535, 5.426, -6.934], [0.002, -0.005, -6.942], [-1.535, 5.44, -6.913], [-3.088, 4.368, -6.918], [0.005, 4.337, -6.897], [-1.539, 6.54, -5.378], [-3.079, 3.27, -5.389], [-4.619, 6.526, -5.409], [-3.079, 7.62, -5.396], [-1.541, 2.172, -5.39], [-0.002, 3.256, -5.372], [-3.079, 4.354, -3.848], [-1.539, 5.442, -3.848], [-6.157, 4.354, -3.848], [-4.618, 5.442, -3.848], [0.0, 4.354, -3.848], [-1.539, 1.088, -3.848], [-1.539, 6.531, -2.309], [-3.079, 3.265, -2.309], [-4.618, 6.531, -2.309], [-3.079, 7.619, -2.309], [-1.539, 2.177, -2.309], [0.0, 3.265, -2.309], [-3.079, 4.354, -0.77], [-1.539, 5.442, -0.77], [-6.157, 4.354, -0.77], [-4.618, 5.442, -0.77], [0.0, 4.354, -0.77], [-1.539, 1.088, -0.77], [-1.539, 6.531, 0.77], [-3.079, 3.265, 0.77], [-4.618, 6.531, 0.77], [-3.079, 7.619, 0.77], [-1.539, 2.177, 0.77], [0.0, 3.265, 0.77], [-3.079, 4.354, 2.309], [-1.539, 5.442, 2.309], [-6.157, 4.354, 2.309], [-4.618, 5.442, 2.309], [0.0, 4.354, 2.309], [-1.539, 1.088, 2.309], [-1.539, 6.531, 3.848], [-3.079, 3.265, 3.848], [-4.618, 6.531, 3.848], [-3.079, 7.619, 3.848], [-1.539, 2.177, 3.848], [0.0, 3.265, 3.848], [-3.088, 4.347, 5.394], [-1.544, 5.435, 5.395], [-6.146, 4.358, 5.393], [-4.611, 5.447, 5.371], [-0.001, 4.357, 5.372], [-1.541, 1.09, 5.408], [0.0, 3.243, 6.882], [1.556, 2.192, 6.915], [-1.545, 6.51, 6.942], [-3.059, 7.616, 6.939], [-1.549, 2.186, 6.968], [-3.096, 3.247, 6.96], [0.04, 4.345, 8.36], [-4.613, 5.521, 8.388], [-6.084, 4.425, 8.444], [-1.536, 1.084, 8.463], [-3.186, 4.385, 8.463], [-1.538, 5.339, 8.477], [-1.351, 6.279, 10.087], [-3.585, 3.538, 10.128], [1.467, 4.889, 10.336], [-4.396, 5.942, 10.624], [-2.728, 8.025, 10.708], [-1.269, 3.538, 10.781], [-0.506, 1.492, 12.19], [-3.552, 3.673, 12.228], [-2.004, 5.776, 12.238], [1.042, 3.629, 12.258], [-1.254, 3.634, 13.629], [-4.336, 5.811, 13.631], [0.289, 5.817, 13.658], [-2.806, 7.994, 13.664], [-2.037, 5.809, 15.07], [1.053, 3.622, 15.093], [-3.581, 3.634, 15.049], [-0.483, 1.454, 15.094], [-4.325, 5.798, 16.519], [-1.279, 3.643, 16.476], [-2.781, 7.972, 16.48], [0.256, 5.827, 16.496], [-3.513, 3.595, 17.985], [-0.546, 1.494, 17.908], [-1.978, 5.764, 17.969], [0.988, 3.666, 17.909]]}, "structure_relaxed_in_r2scan": {"lattice_angstrom": [[3.079, 4.354, 0.0], [-6.157, 4.354, 0.0], [-2.576, -0.824, 34.387]], "species": ["Sc", "Rh", "Rh", "Sc", "Rh", "Rh", "Rh", "Rh", "Si", "Sc", "Sc", "Rh", "Rh", "C", "Si", "Si", "Si", "Si", "C", "Si", "Si", "C", "C", "C", "C", "Si", "C", "Si", "Si", "Si", "C", "Si", "C", "Si", "C", "Si", "C", "Si", "C", "Si", "C", "Si", "C", "Si", "C", "Si", "C", "Si", "C", "Si", "C", "Si", "C", "Si", "C", "Si", "C", "Si", "C", "Si", "C", "Si", "C", "Si", "C", "Si", "C", "Si", "C", "Si", "C", "Si", "C", "Si", "C", "Si", "C", "C", "Si", "Si", "C", "Si", "C", "Si", "C", "Si", "C", "Si", "C", "Si", "C", "Si", "Sc", "Rh", "Sc", "Rh", "Rh", "Rh", "Rh", "Rh", "Rh", "Sc", "Sc", "Rh", "Rh", "Rh", "Rh", "Sc", "Sc", "Rh", "Rh", "Rh", "Rh", "Rh", "Rh"], "cartesian_positions_angstrom": [[-3.354, 4.49, -15.278], [-1.827, 6.686, -15.111], [1.395, 4.396, -14.936], [-0.167, 2.226, -14.78], [-2.651, 2.297, -13.711], [-1.077, 4.536, -13.678], [-3.91, 6.533, -13.47], [-5.463, 4.342, -13.364], [-3.175, 4.35, -12.559], [1.262, 4.478, -12.256], [-1.712, 6.58, -11.895], [-1.435, 3.072, -11.424], [-4.493, 5.621, -10.889], [1.406, 5.452, -10.066], [-2.822, 4.327, -10.001], [-0.079, 0.005, -10.048], [-0.171, 4.343, -9.885], [1.544, 2.167, -8.605], [-3.061, 7.621, -8.492], [-1.544, 2.14, -8.496], [-1.518, 6.521, -8.461], [-3.052, 3.27, -8.457], [-0.017, 3.242, -8.398], [-4.612, 5.453, -6.981], [1.54, 5.425, -6.933], [0.015, 0.001, -6.942], [-1.53, 5.441, -6.915], [-3.083, 4.365, -6.922], [0.008, 4.337, -6.893], [-1.538, 6.537, -5.382], [-3.075, 3.267, -5.39], [-4.614, 6.529, -5.411], [-3.074, 7.622, -5.395], [-1.535, 2.17, -5.393], [0.001, 3.256, -5.369], [-3.079, 4.354, -3.848], [-1.539, 5.442, -3.848], [-6.157, 4.354, -3.848], [-4.618, 5.442, -3.848], [0.0, 4.354, -3.848], [-1.539, 1.088, -3.848], [-1.539, 6.531, -2.309], [-3.079, 3.265, -2.309], [-4.618, 6.531, -2.309], [-3.079, 7.619, -2.309], [-1.539, 2.177, -2.309], [0.0, 3.265, -2.309], [-3.079, 4.354, -0.77], [-1.539, 5.442, -0.77], [-6.157, 4.354, -0.77], [-4.618, 5.442, -0.77], [0.0, 4.354, -0.77], [-1.539, 1.088, -0.77], [-1.539, 6.531, 0.77], [-3.079, 3.265, 0.77], [-4.618, 6.531, 0.77], [-3.079, 7.619, 0.77], [-1.539, 2.177, 0.77], [0.0, 3.265, 0.77], [-3.079, 4.354, 2.309], [-1.539, 5.442, 2.309], [-6.157, 4.354, 2.309], [-4.618, 5.442, 2.309], [0.0, 4.354, 2.309], [-1.539, 1.088, 2.309], [-1.539, 6.531, 3.848], [-3.079, 3.265, 3.848], [-4.618, 6.531, 3.848], [-3.079, 7.619, 3.848], [-1.539, 2.177, 3.848], [0.0, 3.265, 3.848], [-3.088, 4.349, 5.395], [-1.544, 5.436, 5.394], [-6.147, 4.362, 5.394], [-4.612, 5.449, 5.373], [-0.002, 4.358, 5.375], [-1.542, 1.089, 5.404], [-0.005, 3.242, 6.88], [1.55, 2.195, 6.913], [-1.549, 6.518, 6.936], [-3.066, 7.62, 6.939], [-1.545, 2.181, 6.959], [-3.09, 3.247, 6.957], [0.023, 4.328, 8.374], [-4.62, 5.512, 8.39], [-6.091, 4.413, 8.454], [-1.538, 1.066, 8.457], [-3.181, 4.389, 8.458], [-1.542, 5.364, 8.47], [-1.322, 6.288, 10.084], [-3.571, 3.559, 10.133], [1.487, 4.905, 10.318], [-4.371, 5.913, 10.61], [-2.726, 8.024, 10.727], [-1.275, 3.511, 10.764], [-0.496, 1.51, 12.185], [-3.528, 3.675, 12.234], [-1.988, 5.77, 12.218], [1.051, 3.65, 12.235], [-1.241, 3.632, 13.622], [-4.342, 5.825, 13.61], [0.286, 5.828, 13.661], [-2.805, 8.002, 13.656], [-2.036, 5.806, 15.071], [1.041, 3.642, 15.108], [-3.576, 3.641, 15.067], [-0.494, 1.463, 15.115], [-4.323, 5.794, 16.514], [-1.291, 3.648, 16.475], [-2.775, 7.962, 16.448], [0.242, 5.834, 16.516], [-3.534, 3.609, 17.959], [-0.542, 1.494, 17.883], [-1.989, 5.784, 17.951], [0.996, 3.654, 17.858]]}}], "notes_on_the_results": {"notes": ["in its cell the two crystals have mixed, so the interface isn't abrupt: the barrier there is that of the mixed layer found, and not of the contact's own crystal and face, and the interface energy includes the heat of that reaction, as far as this thin cell and short search let it go", "the search could add or remove atoms at the chemical potentials given, as if from a reservoir, and the interface energy includes what that gained; had the two crystals been their only source, with pure elements left over, the same cells would give 1.89 J/m², or less if those elements reacted in turn"]}, "run_times": ["structure search with the learned potential PET-MAD (115 atoms): 982 s on 16 vCPUs (AMD EPYC).", "r²SCAN relaxation in our DFT code (115 atoms): 97 s on 16 vCPUs (Intel Xeon).", "r²SCAN single point in our DFT code (115 atoms): 436 s on 16 vCPUs (Intel Xeon)."]}